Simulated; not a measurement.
{"formula": "CuScSn2Se5", "space_group": "Cmc2_1", "property": "orbital make-up of the electronic states", "method": {"name": "r²SCAN+rVV10, with Löwdin's projections of the states", "program": "our DFT code", "known_error": "In our tests on 61 crystals, our DFT code and VASP agreed within 0.05 eV on a centre and 1 point on a share nine times in ten, but another choice of orbitals often changes a share by 10 to 60% of itself, and typically moves a centre by 0.1 eV, or by 0.3 for an early metal's d and 0.7 for a metal's p."}, "notes": ["Our DFT code projects the states on free atoms' orbitals, made orthogonal by Löwdin's method, and our own script averages over energy, so counts and shares are approximate.", "A shell's centre is the mean energy of the middle 80% of its filled states, over all its element's atoms, and its marks are the means around their 10% and 90% points. Its count includes its share of the bonds, so a formally empty shell has one too.", "Energies are from the Fermi level, and states are counted down to −12 eV, or −17 for Sc 3d, Sn 5s, Sn 5p and Se 4p. A shell may have gaps between its marks, so its centre is a mean and needn't be a level. Weight in a distant band can pull a mark far out, and the centre too.", "Densities of states are of both spins, and are converged to about 5%, except beside narrow peaks and in dips. Those at the Fermi level are averaged over about 0.1 eV, so beside a steep edge they take in its tail.", "The rest of the states lies in shells that aren't named, such as most elements' outer s, or in no orbital, as between the atoms. Most metals' empty p shells aren't projected on, so their neighbours' counts and shares take in part of that weight.", "The d shell of Sc is wide enough to take in part of the neighbours' states, so its weight in the filled states and at the Fermi level can be too high.", "These states are calculated without spin–orbit coupling, which would split Se 4p and Sn 5p."], "caution": "The crystal's structure or ground state is in some doubt; see the notes after the results.", "values": {"filled_shells": {"Cu 3d": {"electrons_per_atom": 9.6, "centre_eV": -2.52, "lower_mark_eV": -3.7, "upper_mark_eV": -0.9}, "Sc 3d": {"electrons_per_atom": 1.7, "centre_eV": null, "lower_mark_eV": null, "upper_mark_eV": -0.6}, "Sn 5s": {"electrons_per_atom": 1.7, "centre_eV": -5.79, "lower_mark_eV": -9.5, "upper_mark_eV": -0.7}, "Sn 5p": {"electrons_per_atom": 1.8, "centre_eV": null, "lower_mark_eV": null, "upper_mark_eV": -0.8}, "Se 4p": {"electrons_per_atom": 4.6, "centre_eV": -2.55, "lower_mark_eV": -5.1, "upper_mark_eV": -0.7}}, "states_at_the_fermi_level_per_eV_per_atom": 0.51, "mean_states_per_eV_per_atom_in_ranges_from_the_fermi_level": {"−1.5 to 0 eV": 0.77, "−0.3 to 0 eV": 0.63, "0 to 0.3 eV": 0.48, "0 to 1.5 eV": 0.15}, "shares_at_the_fermi_level_percent": {"Se 4p": 59, "Cu 3d": 13, "Sn 5s": 11, "Sn 5p": 9, "Sc 3d": 5, "the rest": 3}, "states_at_the_fermi_level_per_eV_per_atom_of_its_element": {"Cu 3d": 0.61, "Sc 3d": 0.24, "Sn 5s": 0.24, "Sn 5p": 0.2, "Se 4p": 0.54}}, "structure": {"cell": {"a": 3.847, "b": 18.144, "c": 12.589}, "sites": [["Cu", "4a", 0, 0.0729, 0], ["Sc", "4a", 0, 0.3014, 0.436], ["Sn", "4a", 0, 0.3583, 0.7876], ["Sn", "4a", 0, 0.407, 0.1867], ["Se", "4a", 0, 0.0114, 0.1647], ["Se", "4a", 0, 0.152, 0.4397], ["Se", "4a", 0, 0.2068, 0.7805], ["Se", "4a", 0, 0.192, 0.0814], ["Se", "4a", 0, 0.4514, 0.3962]], "relaxed_in": "r²SCAN+rVV10", "starting_structure": "a calculated one from the Alexandria database"}, "ground_state": {"method": "r²SCAN+rVV10", "program": "our DFT code", "energy_above_hull_meV_per_atom": 117, "magnetic_order": "none"}, "notes_on_the_results": {"notes": ["Part of Sc 3d lies far down, among the s bands, which pull its lower mark down to −8.7 eV, and can pull its centre too, which comes out at −2.40 eV, so neither is given as a value.", "Part of Sn 5p lies far down, among the s bands, which pull its lower mark down to −12.9 eV, and can pull its centre too, which comes out at −4.12 eV, so neither is given as a value.", "Within 1.5 eV of the Fermi level the density of states, per eV and atom and averaged over about 0.1 eV, is highest (1.23) at the lower end of that range. Within 1.5 eV of the Fermi level it is lowest (0.000) at +1.35 eV.", "The remaining notes are on the crystal's structure and ground state.", "The crystal's relaxation moved far from the starting structure."]}, "run_times": {"this_property": ["Our DFT code, r²SCAN+rVV10 single point with density of states (18 atoms, 300 k-points, 1,944-point k-mesh for the density of states): 4.9 min on 16 vCPUs (AMD EPYC)."]}}